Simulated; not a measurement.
{"formula": "C18H17N3OS", "space_group": "P-1", "property": "spin–orbit splittings at the band edges", "method": {"name": "r²SCAN with spin–orbit coupling", "program": "dft", "known_error": "In our tests on 11 semiconductors with no atom heavier than tellurium, r²SCAN's split-off energies were typically 5% under the measured ones (in Carrier and Wei, arXiv:cond-mat/0403409), while its gaps are usually too narrow, and its spin splittings have had only one test against measurement (Sakano et al., arXiv:1205.3005)."}, "notes": ["The bands, and so the gap, were made self-consistent with spin–orbit coupling, with no atom moved.", "The crystal has an inversion, which with time reversal keeps every level twofold, so no band's spins are split.", "Coordinates of k are in the reciprocal axes of the conventional cell.", "The remaining notes are on the crystal's structure and ground state.", "In a crystal of molecules, the gap in r²SCAN+rVV10 was typically 35 to 45% narrower than by G₀W₀ in our tests."], "structure": {"cell": {"a": 8.387, "b": 8.935, "c": 10.614, "alpha": 85.19, "beta": 71.49, "gamma": 79.34}, "sites": [["C", "2i", 0.0064, 0.2853, 0.0272], ["C", "2i", 0.0872, 0.2357, 0.1345], ["C", "2i", 0.0914, 0.0878, 0.1876], ["C", "2i", 0.1464, 0.8916, 0.3555], ["C", "2i", 0.1562, 0.0431, 0.2937], ["C", "2i", 0.1558, 0.3387, 0.186], ["C", "2i", 0.1667, 0.6597, 0.48], ["C", "2i", 0.226, 0.1476, 0.3424], ["C", "2i", 0.2269, 0.2941, 0.2878], ["C", "2i", 0.3134, 0.5321, 0.6283], ["C", "2i", 0.3041, 0.255, 0.6938], ["C", "2i", 0.3123, 0.9748, 0.7465], ["C", "2i", 0.3476, 0.3939, 0.7086], ["C", "2i", 0.3513, 0.1262, 0.7659], ["C", "2i", 0.4095, 0.7139, 0.0401], ["C", "2i", 0.4394, 0.4047, 0.796], ["C", "2i", 0.4413, 0.1401, 0.8531], ["C", "2i", 0.4875, 0.278, 0.869], ["H", "2i", 0.0012, 0.8116, 0.0255], ["H", "2i", 0.0406, 0.0056, 0.1484], ["H", "2i", 0.078, 0.3614, 0.9543], ["H", "2i", 0.1237, 0.6534, 0.9302], ["H", "2i", 0.1164, 0.458, 0.5763], ["H", "2i", 0.1527, 0.4548, 0.1462], ["H", "2i", 0.2182, 0.9872, 0.6939], ["H", "2i", 0.2762, 0.1155, 0.4251], ["H", "2i", 0.2349, 0.2439, 0.6255], ["H", "2i", 0.2814, 0.3741, 0.3263], ["H", "2i", 0.2916, 0.7969, 0.0676], ["H", "2i", 0.264, 0.915, 0.8413], ["H", "2i", 0.375, 0.6012, 0.0448], ["H", "2i", 0.4263, 0.9001, 0.689], ["H", "2i", 0.4745, 0.5135, 0.8041], ["H", "2i", 0.48, 0.7392, 0.9369], ["H", "2i", 0.4801, 0.0392, 0.9077], ["O", "2i", 0.3889, 0.64, 0.6193], ["N", "2i", 0.055, 0.7979, 0.3348], ["N", "2i", 0.0655, 0.6645, 0.4064], ["N", "2i", 0.1966, 0.5372, 0.5607], ["S", "2i", 0.2575, 0.8206, 0.4664]], "relaxed_in": "r²SCAN+rVV10", "starting_structure": "a measured one from the Crystallography Open Database"}, "values": {"r²SCAN_gap_without_the_coupling_eV": 2.91, "r²SCAN_gap_with_the_coupling_eV": 2.91, "valence_top_at": "zone-boundary point k = (0, 0.5, 0.5)", "conduction_bottom_at": "zone-boundary point k = (0, 0, 0.5)", "valence_spin_splitting_meV": 0, "valence_spin_splitting_coefficient_α_eV_Å": 0, "conduction_spin_splitting_meV": 0, "conduction_spin_splitting_coefficient_α_eV_Å": 0}, "ground_state": {"method": "r²SCAN+rVV10", "program": "dft", "energy_above_hull_meV_per_atom": 183, "magnetic_order": "none"}, "notes_on_the_results": {"notes": ["Without the coupling, neither edge is a threefold level that lies clear of the other bands, so no split-off energy is given.", "The remaining notes are on the crystal's structure and ground state.", "Its volume ends 8% smaller than in the measured structure from which it began. The calculation leaves out thermal and zero-point expansion."]}, "run_times": {"this_property": ["r²SCAN single point, 2 runs (80 atoms): 11 s (18 k-points) and 45 s (72 k-points) on 16 vCPUs (Intel Xeon).", "r²SCAN single point with band energies, 3 runs (80 atoms, 18 k-points): from 27 s (bands at 15 k-points) to 53 s (bands at 70 k-points) on 16 vCPUs (Intel Xeon), summing to 1.9 min.", "r²SCAN+SOC single point with band energies (80 atoms, 18 k-points, with a search for the band edges over many further k-points): 32 s on 16 vCPUs (Intel Xeon).", "Together these used 54 vCPU-minutes."]}}